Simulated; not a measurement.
{"material": "amorphous B₃₃Si₂₇Ti₂₁Zr₁₉ oxide", "family": "silicate glasses and oxynitrides", "design": {"base": "B", "second": "Ti", "second_percent": 21, "third": "Si", "third_percent": 27, "fourth": "Zr", "fourth_percent": 19, "nitrogen": 0}, "nominal_atomic_percent": {"B": 11.64, "O": 64.73, "Si": 9.52, "Ti": 7.41, "Zr": 6.7}, "method": "The learned potential PET-MAD-S 1.6 cooled 6 melts of about 102 atoms (starting temperature 3700 to 4100 K) at 100 to 110 K/ps, with its pressure corrected to DFT's, to 45% of their starting temperature, and then to 300 K in a few ps. r²SCAN+rVV10 then relaxed each glass's atoms and volume at 0 K. Springs kept the hot anions from pairing. So fast a quench leaves more disorder than a real glass has, and the composition may really crystallise or unmix. VASP then calculated the cells in r²SCAN+rVV10 at one k-point, without spin. A cell counts as relaxed if no force is over 0.15 eV/Å. A learned potential proposes how the ions follow a strain or a field, and directions in which it slides are pinned. That can leave one cell's modulus a fifth too high. The moduli are Voigt's averages, an upper bound. Neighbours are counted within 1.32 times the cation's usual distance to its three nearest anions, and their means are over the cations. The mean bond length averages each kind of bond's median. The formation energy is from the elements' crystals and molecules, whose runs had their own cutoff and k-meshes, with no correction. The electrons' responses are plain r²SCAN's. The spectrum is of independent electrons on a finer mesh, with the empty bands raised by HSE06's shift. Tauc's line is fitted where α is 30,000 to 200,000 per cm, and no gap is given where it ends well below the cells' lowest transitions. The index is at 633 nm, from ε∞ in a finite field, with that spectrum's dispersion.", "check_against_measurements": {"summary": "Against measurements on dense films and bulk glasses of oxides and oxynitrides, this method's mean error, and its root-mean-square error in a change, were: density 1% low and 5% (45 cases); Young's modulus 18% low and 21% (29 cases); index 1% high and 3% (34 cases); dielectric constant κ 3% low and 37% (76 cases); Tauc gap 13% low and 23% (31 cases, and 1 with no value). Over amorphous materials of all sorts, they were 1% high and 2% for 50 bond lengths, and 1% high and 13% for 53 coordination numbers. No formation energy or thermal conductivity was compared.", "properties": {"density": {"bar": "met", "least_change_taken_as_resolved": "12%"}, "Young's modulus": {"bar": "missed, with an error in a change of 21% (23% among films), against a bar of 11% and 64% for predicting no change", "least_change_taken_as_resolved": "26%"}, "refractive index": {"bar": "missed, with an error in a change of 4.1% among films, against a bar of 3.5% and 19% for predicting no change", "least_change_taken_as_resolved": "7%"}, "dielectric constant κ": {"bar": "missed, with an error in a change of 37% (45% among films), against a bar of 15% and 90% for predicting no change", "least_change_taken_as_resolved": "57%"}, "Tauc gap": {"bar": "missed, with an error in a change of 23%, against a bar of 9% and 39% for predicting no change", "least_change_taken_as_resolved": "26%"}, "mean bond length": {"bar": "missed, with an error in a change of 2.7% among films, against a bar of 2% and 22% for predicting no change", "least_change_taken_as_resolved": "4%"}, "mean coordination number": {"bar": "missed, with an error in a change of 13% (15% among films), against a bar of 10% and 69% for predicting no change", "least_change_taken_as_resolved": "17%"}}}, "density_g_per_cm3": {"mean": 3.089, "standard_error": 0.058, "cells": 6}, "youngs_modulus_gpa": {"mean": 68.908, "standard_error": 4.709, "cells": 5}, "refractive_index": {"mean": 1.789, "standard_error": 0.025, "cells": 4}, "static_dielectric_constant": {"mean": 8.988, "standard_error": 0.677, "cells": 4}, "tauc_gap_ev": {"mean": 4.651, "standard_error": 0.119, "cells": 4}, "mean_coordination": {"mean": 4.343, "standard_error": 0.055, "cells": 6}, "mean_bond_length_angstrom": {"mean": 1.762, "standard_error": 0.013, "cells": 6}, "formation_energy_ev_per_atom": {"mean": -3.006, "standard_error": 0.007, "cells": 6}, "reuss_lower_bound_on_youngs_modulus_gpa": 61.49, "neighbours": {"B": {"O": {"number": 3.056, "median_distance_angstrom": 1.369}}, "O": {"B": {"number": 0.556, "median_distance_angstrom": 1.369}, "Si": {"number": 0.588, "median_distance_angstrom": 1.622}, "Ti": {"number": 0.578, "median_distance_angstrom": 1.876}, "Zr": {"number": 0.646, "median_distance_angstrom": 2.127}}, "Si": {"O": {"number": 4.017, "median_distance_angstrom": 1.622}}, "Ti": {"O": {"number": 5.089, "median_distance_angstrom": 1.876}}, "Zr": {"O": {"number": 6.244, "median_distance_angstrom": 2.127}}}, "spectrum": {"note": "Near and below the gap it includes the defect states that so fast a quench leaves.", "photon_energy_ev": [3.7, 4.2, 4.7, 5.2, 5.7, 6.2, 6.7, 7.2, 7.7], "epsilon_2": [0.0, 0.005, 0.054, 0.365, 1.185, 1.957, 2.062, 2.292, 2.599]}, "notes_on_the_results": {"remarks": ["Cell 3 gave no elastic constants. They came out unstable, which this method's noise can cause.", "HSE06's highest filled and lowest empty levels at Γ, which may be a defect's, lie 4.08, 4.32, 4.34, 4.79 eV apart in the cells. It puts the six levels on each side of the gap 1.29 eV further apart, on average, than r²SCAN does.", "Tauc's line is fitted to the cells' mean r²SCAN spectrum of independent electrons, raised by that much, where α is 30,000 to 200,000 cm⁻¹. α first reaches 10,000 cm⁻¹ at 4.80 eV and 100,000 cm⁻¹ at 5.50 eV.", "The cells' own indices are 1.795, 1.830, 1.812, 1.716, and those cells' mean density is 3.060 g/cm³."]}, "run_times": ["melt and quench on the learned potential PET-MAD-S 1.6 (with VASP's single points, to correct its pressure), 6 runs (102 atoms): 7,129 to 11,233 s each on 4 vCPUs (AMD EPYC).", "r²SCAN+rVV10 relaxation in VASP, 6 runs (102 atoms): 408 to 2,495 s each on 16 vCPUs (AMD EPYC).", "r²SCAN response to a field in VASP, 4 runs (102 atoms): 2,308 to 3,380 s each on 16 vCPUs (AMD EPYC).", "r²SCAN+rVV10 force constants in VASP, 4 runs (102 atoms): 789 to 1,081 s each on 16 vCPUs (AMD EPYC).", "r²SCAN+rVV10 elastic constants in VASP, 5 runs (102 atoms): 874 to 2,311 s each on 16 vCPUs (AMD EPYC).", "HSE06 levels in VASP, 4 runs (102 atoms): 138 to 273 s each on 16 vCPUs (AMD EPYC, Intel Xeon).", "r²SCAN optical spectrum in VASP, 4 runs (102 atoms): 538 to 968 s each on 16 vCPUs (AMD EPYC).", "r²SCAN+rVV10 elastic constants in VASP, with no result: 987 s on 16 vCPUs (AMD EPYC)."]}